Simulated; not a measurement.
{"formula": "Ba3Ag2", "space_group": "I4/mmm", "property": "relaxed structure and formation energy", "method": {"name": "r²SCAN+rVV10", "program": "dft", "known_error": "On layered crystals in our tests, it missed measured formation enthalpies by 0.08 eV per atom and volumes by 1.9% on average. Its competing phases and elements may have used any of our builds. Put on one zero, their energies agreed within 0.13 meV per atom in nine of ten, but about one magnetic run in fifty ended in another state."}, "notes": ["A learned potential took the relaxation's first steps, and DFT finished it. No distortion of lower symmetry was looked for, except any that an order of spins or orbitals brings, so the crystal may be unstable against one.", "The hull is built from a list of measured and predicted phases of these elements, in the same method. Most of those were relaxed by a learned potential and then loosely by DFT, which in a few left the potential's cell as it was.", "In our tests the cohesive energies of 22 transition metals missed by 0.4 eV per atom on average, and a compound carries its elements' errors in proportion.", "The states at the Fermi level are averaged over about 0.1 eV.", "A label such as Ba1 counts that element's sites, in the structure's order.", "The formation energy is relative to bcc Ba and fcc Ag."], "values": {"formation_energy_eV_per_atom": -0.177, "energy_above_hull_meV_per_atom": 16, "cohesive_energy_eV_per_atom": 2.78, "band_gap_eV": 0.0, "states_at_fermi_level_per_eV_per_atom": 0.96, "unenhanced_sommerfeld_coefficient_mJ_per_K2_per_mol_of_atoms": 2.25, "density_g_per_cm3": 5.4, "volume_Å3_per_atom": 38.63, "magnetic_order": "none", "dimensions_of_bonding": 2, "is_polar": false, "nearest_neighbours_Å": {"Ba–Ag": 3.46}, "neighbours": {"Ba1": "8 Ag at 3.53 Å and 6 Ba (2 at 3.95 and 4 at 4.08 Å)", "Ba2": "4 Ag at 3.46 Å and 5 Ba (1 at 3.95 and 4 at 4.08 Å)", "Ag": "8 Ba (4 at 3.46 and 4 at 3.53 Å) [cube]"}, "lowest_mixture_of_other_formulas": [{"formula": "BaAg", "space_group": "Pnma", "share_of_atoms": 0.8, "formation_energy_eV_per_atom": -0.242, "structure_is_from": "the Materials Project"}, {"formula": "Ba", "share_of_atoms": 0.2}], "energy_above_that_mixture_meV_per_atom": 16}, "structure": {"cell": {"a": 4.081, "c": 23.189}, "sites": [["Ba", "2a", 0, 0, 0], ["Ba", "4e", 0, 0, 0.1701], ["Ag", "4e", 0, 0, 0.412]], "relaxed_in": "r²SCAN+rVV10", "before_relaxation": {"source": "a calculated one from the Alexandria database", "space_group": "I4/mmm", "cell": {"a": 4.18, "c": 23.32}, "sites": [["Ba", "2a", 0, 0, 0], ["Ba", "4e", 0, 0, 0.1723], ["Ag", "4e", 0, 0, 0.4103]]}}, "notes_on_the_results": {"notes": ["The strongest bonds, judged by their lengths, form layers, and the shortest contact between those is Ba–Ba at 4.70 Å.", "Another structure of this formula, one from the Materials Project in space group R-3, lies 10 meV per atom below the crystal. That structure has a formation energy of −0.188 eV per atom and 39.9 Å³ per atom, and is listed with 15 atoms in its primitive cell. On its own mesh of k-points, that structure's gap is zero in r²SCAN+rVV10. The Materials Project or the COD lists a sample in that space group.", "No lower state came from starting with parallel or opposed spins. The first, coarse run had moments, which died in the relaxation."]}, "run_times": {"relaxation_and_ground_state": ["The learned potential PET-MAD, first guess at the structure, which DFT may not use (5 atoms): 12 s on 4 vCPUs (AMD EPYC).", "r²SCAN+rVV10 single point, 9 runs: from 7 s (5 atoms, 200 k-points, light settings) to 43 s (10 atoms, 100 k-points, spin-polarised, light settings) on 4 vCPUs (AMD EPYC), summing to 2.8 min.", "r²SCAN+rVV10 single point, 2 runs (10 atoms, 100 k-points, spin-polarised, light settings): 10 to 12 s each on 16 vCPUs (AMD EPYC).", "r²SCAN+rVV10 relaxation, 3 runs (5 atoms): from 9 s (576 k-points, 4 steps) to 15 s (243 k-points, spin-polarised, 5 steps) on 16 vCPUs (AMD EPYC), summing to 38 s.", "r²SCAN+rVV10 single point with band energies (5 atoms, 256 k-points, bands at 106 k-points): 18 s on 4 vCPUs (AMD EPYC).", "Together these used 29 vCPU-minutes."]}}